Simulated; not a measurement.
{"formula": "SrGeO3", "space_group": "Pm-3m", "property": "the elastic constants, and the bulk, shear and Young's moduli, in a hybrid", "method": {"name": "small strains in a hybrid, starting from the crystal as relaxed in B3LYP", "program": "dft", "run_in": "B3LYP", "as_run": ["The DFT code strained the relaxed crystal in B3LYP. Its stresses are corrected for a coarse k-mesh by runs of r²SCAN."], "in_general": "The crystal is strained slightly along each independent direction, in the hybrid that relaxed it and its own magnetic order. Each cell's atoms are relaxed on a coarse k-mesh, and r²SCAN's change of stress on a fine one corrects for that, except in a magnetic or correlated insulator, or where a strain nearly closes r²SCAN's gap. The moduli are Hill's means at 0 K. The DFT code relaxes the crystal and each strained cell's atoms, and gives the stresses. Our own scripts combine them and fit the constants."}, "notes": ["The DFT code strained the relaxed crystal in B3LYP. Its stresses are corrected for a coarse k-mesh by runs of r²SCAN."], "values": {"bulk_modulus_in_GPa": 178, "shear_modulus_in_GPa": 125, "Young's_modulus_in_GPa": 303}, "structure": {"cell": {"a": 3.835}, "sites": [["Sr", "1a", 0, 0, 0], ["Ge", "1b", 0.5, 0.5, 0.5], ["O", "3c", 0, 0.5, 0.5]], "relaxed_in": "B3LYP", "starting_structure": "a measured one from the Crystallography Open Database"}, "notes_on_the_results": {"notes": ["Elastic constants in GPa (atoms relaxed under strains of about 1%): C₁₁ = 299, C₁₂ = 117, C₄₄ = 154.", "A polycrystal, by Hill's mean: bulk modulus 178 GPa, shear modulus 125 GPa, Young's modulus 303 GPa, Poisson's ratio 0.22.", "Held at the hybrid's lattice and not its own, and with its atoms relaxed, r²SCAN gives a bulk modulus of 170 GPa and a shear modulus of 126 GPa."]}, "run_times": {"this_calculation": ["r²SCAN relaxation in a fixed cell for the elastic constants (5 atoms, 11×11×11 k-mesh, 1 step): 5 s on 4 vCPUs (AMD EPYC).", "r²SCAN relaxation in a fixed cell for the elastic constants, 2 runs (5 atoms, 11×11×11 k-mesh, 1 step): 4 s each on 16 vCPUs (AMD EPYC).", "B3LYP relaxation in a fixed cell for the elastic constants, 2 runs (5 atoms, 128 k-points, 1 step): 5 to 13 s each on 16 vCPUs.", "r²SCAN single point for the elastic constants, 4 runs (5 atoms): from 5 s to 15 s (both of those: 128 k-points) on 4 vCPUs, summing to 40 s.", "Together these used 9.9 vCPU-minutes."]}}